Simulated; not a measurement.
{"material": "amorphous SiO₂/largely crystalline HfO₂ with an oxide layer of 50% B and 50% V", "family": "dipole layers between amorphous silica and largely crystalline hafnia", "design": {"dopant": "B", "codopant": "V", "share": 50}, "added_cations_1e14_per_cm2": {"B": 3.63, "V": 3.63}, "method": "Learned potentials made this structure. NEP89 quenched the two films, and PET-MAD relaxed them, and then, with every mass set to 25 u, melted the middle of the stack at 5000 K, held it at 3200 K for 4.5 ps, cooled it to 1400 K in 9 ps and then to 100 K, and relaxed it. r²SCAN at 500 eV (PAW, Γ point, dipole correction) then relaxed it for up to 12 steps, towards 0.12 eV/Å. Atoms tagged 0 stayed where the potentials put them, and those tagged 2 moved as one body. The undoped stacks' and crystalline oxides' values were calculated beforehand in the DFT code, with the same PAW files. A threshold shift is the vacuum step of a blank, which is the same stack with a layer of HfO₂, less this stack's.", "check_against_measurements": "This method missed its check: for six elements, differences between mean shifts were 0.32 V off, where 0.25 was allowed and predicting no change gives 0.44. That supports a large change's direction, and not its size. The other quantities are unchecked. No measured shift was compared for B. No measured shift was compared for V.", "limits": "There is no silicon channel, gate metal or fixed charge, and the layer was put at the interface by hand. The potentials have no explicit long-range electrostatics. PET-MAD's energies favour large dipoles more than r²SCAN's do, so it probably exaggerates differences between layers. The slab's free faces can set its gap. The melt's height is fixed by an assumed volume for each oxide, which the added thickness mostly repeats.", "note": "This is one small glass. Its step scatters from glass to glass by 0.6 to 1.2 V, depending on the layer, so only the mean of many is a prediction. A state's shares are as the DFT code divides it among the atoms, and another division would give other shares.", "zero_of_the_shifts": "The blank only adds HfO₂ to HfO₂, which should shift nothing, yet its vacuum step lies 0.26 ± 0.05 V from that of the stack with no layer, for an unknown cause. So the zero of these shifts is unsure by about that much, and those from the blank were mostly more negative than the measured ones. This layer's mean shift is negative from the blank and positive from the stack with no layer, so the calculation doesn't show which way it moves a threshold.", "threshold_shift_of_all_cells_V": {"mean": -0.164, "standard_error": 0.074, "cells": 119, "mean_from_the_stack_with_no_layer": 0.111}, "r2SCAN": {"vacuum_step_hafnia_less_silica_eV": -1.102, "slab_gap_eV": 2.175, "highest_filled_state_shares": {"Si": 0.0, "O": 0.96, "Hf": 0.04, "V": 0.0, "B": 0.0}, "lowest_empty_state_shares": {"Si": 0.01, "O": 0.26, "Hf": 0.02, "V": 0.71, "B": 0.0}, "threshold_shift_V": -0.504, "largest_force_left_eV_per_angstrom": 0.107, "dopants": {"B": {"effective_coordination_number": 2.98, "oxygen_bond_angstrom": 1.373, "share_of_its_oxygens_on_Si": 0.42, "share_of_its_oxygens_on_Hf": 0.42}, "V": {"effective_coordination_number": 3.94, "oxygen_bond_angstrom": 1.733, "share_of_its_oxygens_on_Si": 0.12, "share_of_its_oxygens_on_Hf": 0.76}}, "Si_O_Si_bridges": 43, "oxygens_on_one_Si": 10, "O_O_bonds": 0}, "structure_from_the_learned_potentials": {"cell_angstrom": [10.5, 10.5, 29.0], "elements": "Si Si O O Si O O Si O Si Si Si O O O O Si Si O O O O Si O O O O O Si O Si O O O O O Si O Si O Si O O O O O O O O O Si O Si Si Si Si O Si O O O O O Si Si O O O O O O Si O Hf O Hf O O O O O O O O O Hf O Hf Hf O O O O O O Hf Hf O Hf Hf O O O O O O Hf Hf O Hf Hf Hf O O Hf O Hf O O Hf O Hf O O Hf Hf O Hf O O O O O O Hf O O O O Hf O Hf O O V V B O V O O B O V O O O O O B O O O O O O B O", "tags": "011000010001101000101101010110100101011010111000000101110001111011010101222121111121211212211212111121122221112122212222222212112221112211221111111111111111111111111111", "positions_angstrom": [[4.136, 7.156, 6.27], [0.714, 9.011, 13.044], [9.983, 2.502, 13.358], [8.192, 3.64, 8.588], [0.783, 10.255, 5.922], [3.46, 0.611, 8.954], [5.888, 6.121, 8.488], [4.535, 6.03, 11.56], [10.328, 5.417, 7.867], [1.398, 2.364, 6.415], [1.23, 7.497, 5.841], [7.427, 9.923, 12.395], [0.031, 8.896, 11.589], [1.045, 3.868, 5.991], [2.531, 2.746, 9.987], [9.166, 0.664, 8.787], [3.33, 0.616, 7.346], [4.938, 7.411, 8.885], [6.211, 0.395, 11.884], [4.761, 0.127, 6.807], [7.437, 2.081, 10.514], [9.824, 5.02, 13.817], [5.347, 4.935, 7.466], [3.185, 0.718, 11.722], [4.253, 4.158, 8.376], [7.344, 0.116, 19.71], [7.31, 9.97, 7.023], [1.171, 6.298, 9.883], [9.33, 8.067, 10.863], [4.71, 5.647, 6.151], [8.526, 3.193, 10.144], [0.608, 2.029, 7.796], [0.932, 1.259, 5.286], [1.104, 0.576, 10.01], [3.703, 7.352, 7.829], [3.619, 4.922, 10.802], [5.804, 9.42, 7.091], [4.982, 2.574, 10.476], [9.826, 3.942, 12.63], [8.168, 1.87, 6.641], [0.022, 1.442, 9.179], [9.794, 10.191, 6.518], [8.67, 0.339, 12.883], [6.914, 0.002, 15.597], [3.785, 6.625, 12.871], [0.265, 6.257, 5.398], [1.03, 7.616, 7.47], [5.348, 8.243, 6.023], [2.071, 10.156, 6.94], [5.714, 8.797, 8.595], [7.937, 3.423, 7.015], [10.038, 2.63, 10.122], [8.584, 0.428, 7.265], [2.614, 1.137, 10.233], [3.888, 3.625, 9.877], [0.59, 5.944, 11.354], [6.418, 3.913, 6.838], [10.377, 4.962, 6.304], [2.784, 7.264, 5.413], [4.728, 7.249, 10.493], [9.57, 6.561, 11.452], [8.598, 4.059, 11.536], [9.77, 0.54, 15.349], [0.256, 6.779, 8.635], [6.145, 1.989, 11.468], [7.952, 8.845, 11.247], [2.973, 2.084, 6.717], [9.612, 7.807, 9.259], [0.846, 8.879, 5.071], [0.642, 4.39, 11.743], [8.918, 4.305, 6.06], [9.856, 0.961, 13.798], [3.506, 0.445, 23.865], [10.126, 7.443, 22.402], [5.992, 2.194, 22.102], [8.158, 5.999, 19.783], [5.99, 5.693, 22.109], [2.874, 3.317, 16.074], [8.343, 2.151, 18.577], [10.297, 7.511, 16.704], [1.935, 9.655, 16.049], [2.344, 8.989, 13.112], [0.741, 9.191, 22.109], [5.655, 9.666, 17.816], [0.738, 5.694, 22.115], [0.534, 6.796, 18.507], [10.196, 3.534, 20.197], [2.213, 2.194, 23.494], [7.208, 0.511, 17.503], [8.754, 3.942, 23.87], [8.715, 2.199, 21.906], [2.219, 6.074, 14.555], [3.237, 10.125, 18.335], [3.468, 2.2, 21.91], [4.876, 0.535, 20.2], [10.126, 3.943, 22.399], [9.223, 9.319, 19.666], [7.285, 8.197, 15.881], [3.836, 9.435, 16.366], [6.671, 2.451, 19.992], [5.991, 9.192, 22.106], [0.47, 8.9, 18.555], [0.561, 2.429, 17.967], [3.466, 9.191, 21.913], [3.504, 3.943, 23.868], [8.712, 5.692, 21.913], [2.212, 5.692, 23.498], [4.025, 5.557, 19.683], [8.878, 9.942, 17.719], [5.854, 9.142, 19.741], [2.212, 9.192, 23.497], [0.044, 9.47, 16.486], [8.755, 0.446, 23.86], [8.753, 7.443, 23.872], [7.461, 9.192, 23.494], [5.999, 5.722, 15.613], [10.129, 0.444, 22.393], [6.313, 3.942, 23.919], [3.463, 5.692, 21.912], [7.463, 2.194, 23.49], [3.503, 7.442, 23.867], [4.879, 0.444, 22.395], [6.316, 0.445, 23.92], [1.063, 3.942, 23.926], [2.011, 3.911, 17.805], [7.461, 5.692, 23.497], [10.105, 0.644, 20.171], [4.009, 5.504, 15.684], [1.066, 0.444, 23.92], [1.063, 7.445, 23.929], [6.313, 7.444, 23.922], [8.667, 5.758, 15.923], [5.8, 1.914, 18.223], [3.926, 5.015, 17.707], [4.875, 3.943, 22.394], [8.715, 9.189, 21.911], [0.037, 8.25, 14.323], [6.947, 6.216, 18.076], [0.741, 2.195, 22.106], [4.876, 7.441, 22.396], [9.938, 7.391, 20.262], [0.104, 6.218, 15.162], [4.83, 7.363, 20.16], [7.441, 4.182, 20.086], [7.259, 6.484, 16.413], [4.076, 1.068, 18.59], [5.462, 4.129, 13.093], [3.928, 1.184, 16.49], [2.937, 0.159, 13.415], [2.706, 1.598, 14.459], [6.975, 9.037, 13.682], [2.508, 6.501, 13.29], [2.023, 5.505, 19.307], [9.964, 2.206, 19.256], [7.527, 8.044, 19.758], [4.217, 10.078, 14.303], [0.734, 0.178, 13.289], [9.569, 5.55, 18.571], [1.099, 5.363, 16.8], [3.211, 2.033, 15.682], [3.974, 7.493, 16.182], [1.447, 6.761, 12.46], [3.052, 2.33, 18.868], [5.765, 5.167, 12.173], [6.03, 2.881, 12.82], [4.611, 4.292, 14.12], [7.052, 9.264, 15.033], [4.918, 3.895, 20.271]]}, "structure_after_r2SCAN": {"cell_angstrom": [10.5, 10.5, 29.0], "elements": "Si Si O O Si O O Si O Si Si Si O O O O Si Si O O O O Si O O O O O Si O Si O O O O O Si O Si O Si O O O O O O O O O Si O Si Si Si Si O Si O O O O O Si Si O O O O O O Si O Hf O Hf O O O O O O O O O Hf O Hf Hf O O O O O O Hf Hf O Hf Hf O O O O O O Hf Hf O Hf Hf Hf O O Hf O Hf O O Hf O Hf O O Hf Hf O Hf O O O O O O Hf O O O O Hf O Hf O O V V B O V O O B O V O O O O O B O O O O O O B O", "tags": "011000010001101000101101010110100101011010111000000101110001111011010101222121111121211212211212111121122221112122212222222212112221112211221111111111111111111111111111", "positions_angstrom": [[4.136, 7.156, 6.27], [0.639, 9.25, 12.819], [9.791, 2.698, 13.182], [8.192, 3.64, 8.588], [0.783, 10.255, 5.922], [3.46, 0.611, 8.954], [5.888, 6.121, 8.488], [4.498, 6.077, 11.57], [10.328, 5.417, 7.867], [1.398, 2.364, 6.415], [1.23, 7.497, 5.841], [7.357, 10.011, 12.208], [-0.012, 9.063, 11.357], [1.045, 3.868, 5.991], [2.497, 2.812, 9.914], [9.166, 0.664, 8.787], [3.33, 0.616, 7.346], [4.938, 7.411, 8.885], [6.111, 0.45, 11.737], [4.761, 0.127, 6.807], [7.436, 2.16, 10.545], [9.654, 5.222, 13.731], [5.347, 4.935, 7.466], [3.173, 0.887, 11.672], [4.253, 4.158, 8.376], [7.218, 0.657, 19.319], [7.31, 9.97, 7.023], [1.193, 6.336, 9.848], [9.284, 8.166, 10.736], [4.71, 5.647, 6.151], [8.519, 3.251, 10.127], [0.608, 2.029, 7.796], [0.932, 1.259, 5.286], [1.099, 0.624, 9.991], [3.703, 7.352, 7.829], [3.571, 4.974, 10.821], [5.804, 9.42, 7.091], [4.958, 2.663, 10.454], [9.713, 4.16, 12.544], [8.168, 1.87, 6.641], [-0.0, 1.474, 9.179], [9.794, 10.191, 6.518], [8.596, 0.457, 12.631], [6.852, 0.388, 15.232], [3.768, 6.704, 12.909], [0.265, 6.257, 5.398], [1.03, 7.616, 7.47], [5.348, 8.243, 6.023], [2.071, 10.156, 6.94], [5.714, 8.797, 8.595], [7.937, 3.423, 7.015], [10.021, 2.66, 10.134], [8.584, 0.428, 7.265], [2.594, 1.209, 10.176], [3.851, 3.692, 9.874], [0.579, 6.083, 11.314], [6.418, 3.913, 6.838], [10.377, 4.962, 6.304], [2.784, 7.264, 5.413], [4.704, 7.275, 10.491], [9.573, 6.712, 11.42], [8.555, 4.278, 11.383], [9.641, 0.832, 15.101], [0.256, 6.779, 8.635], [6.102, 2.06, 11.432], [7.887, 8.912, 11.093], [2.973, 2.084, 6.717], [9.563, 7.791, 9.166], [0.846, 8.879, 5.071], [0.605, 4.55, 11.758], [8.918, 4.305, 6.06], [9.734, 1.153, 13.545], [3.369, 1.027, 23.476], [9.989, 8.025, 22.012], [5.855, 2.775, 21.712], [7.899, 6.525, 19.477], [5.853, 6.274, 21.72], [2.604, 3.697, 15.819], [8.186, 2.697, 18.178], [10.164, 7.928, 16.456], [1.858, 10.061, 15.698], [2.262, 9.21, 12.971], [0.604, 9.773, 21.72], [5.547, 10.209, 17.441], [0.601, 6.276, 21.726], [0.35, 7.252, 18.264], [10.179, 4.058, 19.746], [2.076, 2.776, 23.104], [7.108, 1.037, 17.117], [8.618, 4.524, 23.481], [8.578, 2.78, 21.517], [2.05, 6.377, 14.459], [3.174, 10.514, 18.119], [3.331, 2.782, 21.52], [4.803, 1.14, 19.837], [9.989, 4.525, 22.009], [9.059, 9.854, 19.317], [7.089, 8.617, 15.802], [3.734, 9.769, 16.174], [6.499, 2.96, 19.601], [5.854, 9.774, 21.717], [0.37, 9.396, 18.258], [0.406, 2.779, 17.559], [3.33, 9.773, 21.524], [3.367, 4.524, 23.479], [8.576, 6.274, 21.524], [2.075, 6.274, 23.109], [3.917, 6.12, 19.289], [8.744, 10.422, 17.382], [5.692, 9.711, 19.374], [2.075, 9.773, 23.108], [-0.027, 9.868, 16.263], [8.618, 1.028, 23.471], [8.616, 8.025, 23.482], [7.324, 9.773, 23.105], [5.834, 6.224, 15.203], [9.992, 1.025, 22.004], [6.176, 4.524, 23.53], [3.326, 6.274, 21.522], [7.326, 2.776, 23.101], [3.366, 8.024, 23.477], [4.742, 1.026, 22.006], [6.179, 1.027, 23.53], [0.926, 4.523, 23.536], [1.818, 4.33, 17.578], [7.324, 6.274, 23.107], [9.952, 1.187, 19.796], [3.89, 5.804, 15.411], [0.929, 1.026, 23.53], [0.926, 8.027, 23.54], [6.176, 8.025, 23.533], [8.448, 6.208, 15.73], [5.642, 2.424, 17.823], [3.742, 5.372, 17.376], [4.738, 4.524, 22.005], [8.578, 9.771, 21.522], [-0.102, 8.502, 14.05], [6.568, 6.574, 17.823], [0.604, 2.777, 21.717], [4.739, 8.023, 22.006], [9.754, 7.941, 19.921], [-0.114, 6.546, 14.985], [4.69, 7.938, 19.786], [7.306, 4.668, 19.809], [7.008, 6.893, 16.184], [3.935, 1.545, 18.208], [5.431, 4.169, 13.08], [3.743, 1.614, 16.25], [2.816, 0.399, 13.336], [2.521, 1.921, 14.232], [6.931, 9.172, 13.53], [2.438, 6.731, 13.209], [1.906, 6.025, 18.979], [9.815, 2.714, 18.854], [7.353, 8.587, 19.348], [4.156, 10.393, 14.163], [0.63, 0.412, 13.04], [9.308, 6.088, 18.293], [0.797, 5.702, 16.61], [2.99, 2.431, 15.432], [3.823, 7.844, 16.03], [1.479, 6.984, 12.289], [2.869, 2.738, 18.589], [5.729, 5.22, 12.173], [6.007, 2.929, 12.8], [4.581, 4.329, 14.108], [6.952, 9.597, 14.832], [4.767, 4.465, 19.881]]}, "run_times": ["melt and quench of 2 cells with the learned potential PET-MAD, 64 runs (168 atoms): 3,073 to 8,856 s each on 4 vCPUs (AMD EPYC, Intel Xeon).", "r²SCAN relaxation, 128 runs (168 atoms): 133 to 904 s each on 16 vCPUs (AMD EPYC, Intel Xeon).", "HSE06 single point, 4 runs (168 atoms): 426 to 1,150 s each on 16 vCPUs (AMD EPYC, Intel Xeon)."]}